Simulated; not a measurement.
{"formula": "Ca2LaMn2O7", "space_group": "Cmcm", "property": "magnetic ground state among collinear orders", "method": {"name": "r²SCAN", "program": "dft", "known_error": "On oxides and halides that come out as metals without a U in our tests, it told rightly whether a magnet has a net moment or is an antiferromagnet in 25 of 44, and gave moments to 32 of 38 that have no magnetic order. Its competing phases and elements may have used any of our builds. Put on one zero, their energies agreed within 0.13 meV per atom in nine of ten, but about one magnetic run in fifty ended in another state."}, "notes": ["The moments are spins alone, and a site's is that within a sphere whose radius is about 0.4 of its atom's shortest bond.", "A label such as O3 counts that element's sites, in the structure's order.", "Plain r²SCAN's moments in the antiferromagnetic metals that we tested were about right where the measured ones are large, but 1 to 2 μB too high where those are about 2 μB or less. Plain r²SCAN also gives moments, small or large, to many metals that have no magnetic order.", "Without a U, r²SCAN can turn an insulating oxide or halide with moments into a metal."], "caution": "Some of these results are doubtful; see the notes after them.", "values": {"magnetic_order": "antiferromagnetic", "kind_of_order_is_decided_in_this_method": false, "net_moment_μB_per_formula_unit": 0.0, "site_moments_μB": {"Mn": [2.87, -2.87], "O3": [0.05, -0.05]}, "list_of_orders": [{"order": "the ground state's order (spins opposed in none of the Mn–Mn pairs at 3.84 Å, all at 3.95 Å and all at 6.25 Å)", "energy_meV_per_magnetic_atom": -2.5}, {"order": "spins opposed in none of the Mn–Mn pairs at 3.84 Å, all at 3.95 Å and none at 6.25 Å", "energy_meV_per_magnetic_atom": -2.1}, {"order": "spins opposed in none of the Mn–Mn pairs at 3.84 Å, none at 3.95 Å and all at 6.25 Å", "energy_meV_per_magnetic_atom": -0.4}, {"order": "parallel spins", "energy_meV_per_magnetic_atom": 0}, {"order": "spins opposed in all of the Mn–Mn pairs at 3.84 Å, all at 3.95 Å and all at 6.25 Å", "energy_meV_per_magnetic_atom": 246}]}, "structure": {"cell": {"a": 19.1, "b": 5.485, "c": 5.401}, "sites": [["Ca", "8g", 0.1852, 0.2339, 0.25], ["La", "4c", 0, 0.2526, 0.25], ["Mn", "8g", 0.1029, 0.7489, 0.25], ["O", "4c", 0, 0.7002, 0.25], ["O", "8e", 0.0881, 0, 0], ["O", "8e", 0.392, 0, 0], ["O", "8g", 0.1989, 0.8016, 0.25]], "relaxed_in": "r²SCAN", "starting_structure": "a calculated one from the Open Quantum Materials Database"}, "ground_state": {"method": "r²SCAN", "program": "dft", "energy_above_hull_meV_per_atom": 2}, "notes_on_the_results": {"notes": ["By their coarse meshes of k-points, the list's energies can be several meV off.", "Learned potentials relaxed some other structures of this formula and put them higher, and DFT didn't calculate them, so one may still be lower.", "The magnetic order is undecided, since the lowest states are too close to rank with confidence. One of them has a net moment of 7.0 μB per formula unit, and the values are for another. Spins are parallel out to 3.86 Å, and opposed in all of the Mn–Mn pairs at 3.93 Å and in none at 5.40 Å. The spins form alternating (100) layers, 3.9 to 5.6 Å apart. The pairs that O bridges at over 140° are Mn–O–Mn at 3.84 Å (174°) and 3.86 Å (163°), all parallel; and Mn–O–Mn at 3.93 Å (165°), all opposed.", "This is the lowest state found from 21 collinear starts. The list's distances and energies, per Mn, are from rougher runs with fewer k-points, on the structure relaxed from parallel spins. With the two compared states relaxed and with the full k-points, this state lies 0.6 meV per Mn below parallel spins. The list leaves out further states, from +64 up.", "The ground state's Fermi level lies about 1.6 eV above a gap of about 0.3 eV, with 2 electrons between them for every 24 atoms."]}}